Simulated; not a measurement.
{"material": "amorphous W₈₀N₂₀", "nominal_atomic_percent": {"N": 20, "W": 80}, "how_its_cells_were_made": "The learned potential PET-MAD-S 1.6 cooled 6 melts of about 100 atoms (starting temperature 4400 to 4500 K) at 98 to 860 K/ps, with its pressure corrected to DFT's, to 45% of their starting temperature, and then to 300 K in a few ps. VASP, in r²SCAN at one k-point, without spin, then relaxed each glass's atoms and volume at 0 K. Springs keep nitrogen atoms from pairing while a cell is hot, so a real melt might lose that nitrogen as gas. So fast a quench leaves more disorder than a real glass has, and the composition may really crystallise or unmix.", "cell": "Number 4 of 6. One cell's values scatter about the glass's.", "atoms_in_the_cell": {"N": 20, "W": 80}, "structure": {"method": "A learned potential's quench, relaxed in r²SCAN by VASP.", "cubic_cell_side_angstrom": 11.286, "positions_angstrom": {"N": [[1.21, 9.82, 7.6], [0.69, 2.15, 3.34], [8.29, 3.69, 6.61], [7.35, 8.79, 1.58], [6.91, 9.79, 10.17], [8.64, 7.21, 10.85], [4.19, 2.5, 1.41], [3.9, 7.92, 2.52], [3.03, 9.48, 11.04], [9.46, 3.14, 9.2], [5.34, 0.73, 9.72], [5.27, 3.17, 5.32], [6.41, 6.84, 7.7], [2.8, 5.86, 7.06], [7.71, 5.59, 4.49], [2.05, 10.1, 2.98], [7.35, 1.35, 8.5], [4.79, 4.38, 8.61], [10.89, 3.64, 5.22], [3.58, 6.72, 9.86]], "W": [[3.86, 1.65, 10.77], [10.98, 1.29, 1.6], [9.28, 0.16, 5.4], [8.48, 11.06, 9.26], [4.63, 1.39, 5.94], [7.91, 6.65, 9.0], [2.7, 8.67, 4.3], [9.68, 10.61, 2.94], [1.09, 4.57, 6.54], [3.09, 5.4, 0.12], [0.83, 0.22, 4.01], [5.13, 2.53, 3.37], [0.7, 4.24, 3.44], [4.0, 7.81, 0.39], [7.28, 2.56, 5.43], [0.0, 9.61, 5.75], [0.52, 8.35, 8.88], [8.01, 10.59, 0.69], [7.18, 9.21, 5.06], [3.92, 8.34, 8.78], [10.35, 5.87, 10.44], [2.81, 5.62, 4.83], [0.41, 8.93, 2.58], [3.96, 4.03, 6.74], [2.32, 1.94, 2.0], [3.33, 4.33, 2.61], [5.75, 4.98, 4.71], [9.37, 8.24, 1.32], [9.45, 4.73, 7.81], [0.79, 4.14, 0.38], [9.15, 1.87, 7.64], [5.28, 6.02, 1.97], [10.85, 10.4, 0.01], [9.59, 3.76, 1.28], [2.06, 7.86, 6.75], [2.43, 1.8, 7.88], [2.23, 10.48, 9.44], [5.17, 0.58, 1.63], [9.67, 5.17, 4.9], [7.83, 1.59, 2.22], [6.89, 1.53, 10.76], [4.75, 9.71, 5.9], [3.57, 0.04, 3.78], [0.77, 7.39, 0.19], [2.31, 11.01, 6.34], [9.71, 1.75, 10.67], [7.61, 6.87, 6.04], [5.05, 7.53, 4.31], [10.45, 6.98, 7.1], [7.54, 7.11, 3.07], [0.51, 6.94, 4.65], [5.47, 5.57, 10.23], [1.64, 5.99, 9.05], [4.67, 6.87, 6.76], [5.76, 3.65, 0.73], [9.56, 8.24, 4.37], [7.81, 3.9, 10.05], [6.5, 8.02, 11.15], [0.14, 1.99, 6.33], [2.15, 6.68, 2.39], [6.6, 4.7, 7.56], [4.95, 10.29, 10.75], [7.86, 5.67, 0.64], [2.36, 2.41, 4.93], [7.6, 4.21, 2.95], [6.91, 0.16, 6.88], [9.87, 2.3, 3.88], [2.26, 10.76, 1.07], [3.03, 3.68, 9.5], [6.5, 8.99, 8.29], [11.05, 0.01, 8.41], [9.52, 8.7, 9.76], [1.23, 1.46, 10.54], [5.6, 9.25, 2.39], [0.22, 3.29, 8.93], [8.99, 9.23, 7.18], [5.5, 2.38, 8.46], [6.41, 0.15, 3.99], [4.46, 11.06, 8.15], [10.54, 6.13, 2.29]]}}, "density": {"method": "The volume that VASP's r²SCAN gave after the learned potential's quench.", "known_error": "Against 31 measured amorphous metals it was 3% high on average, and its root-mean-square error in a change was 9%.", "g_per_cm3": 17.3}, "resistivity": {"method": "Calculated by the Kubo–Greenwood formula, in r²SCAN without spin, by our plane-wave PAW DFT code, at 500 eV on a shifted 3×3×3 mesh. The formula's delta function is broadened to a half-width of 0.1 eV at 1/e of its height. The conductivity is averaged over the axes. The structure is VASP's relaxed one, with no thermal motion, so the temperature enters only by the Fermi function. Spin–orbit coupling, localisation beyond the cell, and a real sample's impurities, voids and surfaces are left out.", "known_error": "It narrowly missed our bar on 93 measured amorphous metals with under 40% of Mn, Fe and Co. It was about 10% low on average, and the root-mean-square error of the logarithm was 26% (32% among films), against 53% for one constant. By a split made afterwards, the 71 that are based on transition metals give 21% against 28%, with 83% of clearly different pairs in the right order, where our bar is 85%. All ten that measure over 300 µΩ cm came out at 0.4 to 0.7 of that. Only one of the 93 held nitrogen, and none was a boride or phosphide of an early transition metal.", "cautions": ["Some of these results are doubtful; see the notes after them."], "at_300_k_microohm_cm": 184.0, "at_other_broadenings_microohm_cm": {"0.05 eV": 182.0, "0.2 eV": 167.0, "0.4 eV": 154.0}, "notes_on_the_results": {"cautions": ["In this cell, the program found no broadening at which the conductivity is level at 300 K.", "Among the checked alloys that were calculated at 100 to 200 µΩ cm, one constant did as well as this method (22%), so a small difference from another such alloy may not be real."]}}, "density_of_states": {"method": "Our sums over the same levels, in r²SCAN without spin, by our plane-wave PAW DFT code, each broadened by exp(−x²/s²) with s = 0.15 eV, and counting both spins.", "known_error": "It wasn't checked against measurements. A measured Sommerfeld coefficient is larger than the bare one, by the electrons' coupling to vibrations and spins.", "at_the_fermi_level_per_ev_and_atom": 0.52}, "run_times": ["r²SCAN ground state and Kubo–Greenwood sums in our DFT code (100 atoms): 222 s on 16 vCPUs (AMD EPYC)."]}